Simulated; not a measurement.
{"formula": "Na2NdAcTe4", "space_group": "P2/m", "property": "effective masses", "method": {"name": "r²SCAN+rVV10 without spin–orbit coupling or phonons, as the bare bands' conductivity masses, averaged over each edge's carriers at 300 K", "program": "Our DFT code and BoltzTraP2 26.3.1", "known_error": "We have no test with 4f electrons in the core, and in our tests against HSE06 with spin–orbit coupling, r²SCAN's mean masses were 8% off for the electrons of 12 semiconductors and 13% off for the holes of nine, which were mostly too light."}, "notes": ["A carrier's mass is the harmonic mean over directions.", "The distance to the next band is the least at one k-point, among the states within 0.1 eV of the edge.", "Spin–orbit coupling on its heavy atoms can change the masses markedly.", "Real 4f levels, which are left out, can lie within the gap, and then take the place of a band edge.", "Coordinates of k are in the reciprocal axes of the conventional cell.", "The remaining notes are on the crystal's structure and ground state.", "Nd is calculated as trivalent, with its 4f electrons held in the core, so their moment and levels are left out. Its PAW file is pslibrary's, regenerated with an added f projector that was set by agreement with VASP.", "The gap in r²SCAN+rVV10 is typically 20 to 30% too narrow, by our tests.", "With spin–orbit coupling a gap in r²SCAN+rVV10 is usually too narrow, so it needn't be nearer the real one than the gap without.", "The ground state's values with spin–orbit coupling are our DFT code's without it, plus the changes that VASP finds in r²SCAN, since our DFT code can't add it with our PAW files that hold 4f electrons in the core."], "caution": "The crystal's structure or ground state is in some doubt; see the notes after the results.", "structure": {"cell": {"a": 7.905, "b": 4.631, "c": 8.035, "beta": 109.75}, "sites": [["Na", "1a", 0, 0, 0], ["Na", "1f", 0, 0.5, 0.5], ["Nd", "1e", 0.5, 0.5, 0], ["Ac", "1g", 0.5, 0, 0.5], ["Te", "2m", 0.2551, 0, 0.7615], ["Te", "2n", 0.2491, 0.5, 0.2392]], "relaxed_in": "r²SCAN+rVV10", "starting_structure": "a calculated one from the Alexandria database"}, "values": {"electron_mass_mₑ": 0.5, "electron_masses_by_direction_mₑ": {"along b": 0.45, "at 3° from c": 0.46, "at 3° from the normal to the bc plane": 0.62}, "electron_density_of_states_mass_mₑ": 0.74, "effective_density_of_conduction_states_at_300_K_per_cm3": 1.6e+19, "conduction_bottom_at": "zone-boundary point k = (0.5, 0.5, −0.5)", "distance_to_the_next_conduction_band_eV": 0.06, "hole_mass_mₑ": 0.91, "hole_masses_by_direction_mₑ": {"normal to the bc plane": 0.47, "along c": 1.7, "along b": 1.7}, "hole_density_of_states_mass_mₑ": 2.3, "effective_density_of_valence_states_at_300_K_per_cm3": 8.9e+19, "valence_top_at": "near k = (0.03, 0.05, −0.13)", "distance_to_the_next_valence_band_eV": 0.0}, "ground_state": {"method": "r²SCAN+rVV10", "program": "our DFT code", "energy_above_hull_meV_per_atom": 7, "magnetic_order_without_4f_moments": "none"}, "notes_on_the_results": {"notes": ["The remaining notes are on the crystal's structure and ground state.", "The ground state's band edges weren't searched for again with spin–orbit coupling, so its gap with that may be too wide."]}, "run_times": {"this_property": ["Our DFT code, r²SCAN+rVV10 single point with band energies, 6 runs (8 atoms, 32 k-points): from 10 s (bands at 63 k-points) to 44 s (bands at 320 k-points) on 16 vCPUs (Intel Xeon), summing to 3.0 min.", "Our DFT code, r²SCAN+rVV10 single point with band energies (8 atoms, 32 k-points, bands at 1 k-point): 28 s on 4 vCPUs (Intel Xeon).", "BoltzTraP2, band interpolation and Boltzmann transport (8 atoms, 5 bands, 651 irreducible k-points): 28 s on 4 vCPUs (AMD EPYC).", "Together these used 51 vCPU-minutes."]}}